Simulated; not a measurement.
{"material": "amorphous Hf₂Si₂O₅N₂", "defect": "O vacancy", "method": "These results are calculated by density functional theory, in the hybrid HSE06 unless a key names another functional. The film is modelled by 6 periodic cells, with no surface, which were chosen from 12 for a low energy, a wide gap and few dangling bonds. First the learned potential PET-MAD-S 1.6 quenched them from the melt at about 70 K/ps, with springs to keep hot anions from pairing. r²SCAN then aged each by keeping whichever of over 100 local disturbances lowered it, and r²SCAN+rVV10 relaxed it to zero stress. Plain r²SCAN then relaxed its atoms once more. Each site is a random O atom of a cell. The film only relaxes about the defect, and isn't melted or annealed with it. The search can move the defect by a bond or more, and to another place at each charge. Our plane-wave PAW DFT code relaxed each charge at fixed volume and spin, first in r²SCAN (500 eV) from distorted starts and from the neighbouring charges' structures, and then in HSE06 (450 eV) from the best of those, at Γ. Spin–orbit coupling and zero-point motion are left out. Charged cells have Kumagai and Oba's correction, and vertical levels that of Gake et al., both in our own code, with the film's dielectric constants from perturbation theory in r²SCAN, at Γ in one to three of its cells.", "known_error": "In our tests, mostly on vacancies, H and main-group guests in oxides and nitrides, a site's thermodynamic level in HSE06 moved by 0.05 eV in VASP at the same structures (root mean square), by 0.2 in a cell four times as large, and by 0.2 with 60% more starts, which moved a mean of six sites by 0.1. Most hardly moved, and a few by 1 eV or more. Those starts moved HSE06's vertical levels by 0.4 eV, and formation energies in both HSE06 and r²SCAN by 0.2, apart from two sites in Si₃N₄. Where we compared them, HSE06's gaps of such cells lay from about 1.5 eV under measured ones (SiO₂ and AlN) to about 1 over (Nb₂O₅), so whether a level near an edge is in a real film's gap isn't settled.", "check_against_measurements": "We found no measured level of an identified defect in an amorphous nitride. In HSE06, eleven vertical levels in amorphous oxides were 0.9 eV from measured absorption, photoemission and detrapping energies (root mean square), which misses our bar of 0.6, though an absorption also has the attraction that these leave out. The error in a change was 1.2 eV, against 2.1 for predicting none. HSE06's thermodynamic levels in two silicate glasses failed against redox potentials in melts: under 80% of pairs were in order, and changes were worse than predicting none. A melt compensates each charge and these cells don't, and the errors follow the defect's charge, by about 1 eV for each unit.", "definitions": "A level is the Fermi level at which two relaxed charges are equal in energy, whatever barrier lies between them. A vertical level keeps the atoms of its first charge, and has no attraction between electron and hole. Each method's edges are its own highest filled and lowest empty levels of the same cell with nothing added. They can be tail states, and they and the film's own traps can lie on the miscoordinated atoms that a fast quench leaves. U is the level at which a charge gains an electron less that at which it loses one. It is given only at sites where every carrier is on or beside the defect, so its mean needn't be the difference of the mean levels. A carrier counts as spread if under about half of it lies in a sphere of 15 atoms' volume. So small a cell can't hold a shallow, hydrogen-like state. A state with no unpaired electron is spin-restricted. Each method has its own state of each charge, which is the lowest that it found, except that one with a spread carrier has to be 0.7 eV lower to count, and one with a carrier trapped elsewhere 0.5 eV. Charges that weren't tried can be lower, as the film itself can trap further carriers. A bond is any contact within 0.45 Å of the covalent radii's sum that no third atom bridges at over 80°. Formation energies have the Fermi level at the method's own valence edge, and exchange atoms with O₂ molecules. They leave out what the glass itself gained, where undoing the defect shows a gain. That as first relaxed is of the vacancy where it was made, with no search.", "charges_tried": ["+2", "+1", "0", "−1", "−2"], "sites": 6, "levels": [{"charges": "+2/+1", "above_valence_edge_in_hse06_ev": {"mean": 3.1, "standard_deviation": 0.21, "sites": 6}, "below_conduction_edge_in_hse06_ev": {"mean": 1.29, "standard_deviation": 0.36, "sites": 6}, "above_valence_edge_by_site_in_hse06_ev": [2.9, 3.36, 3.22, 3.25, 3.0, 2.85], "above_valence_edge_in_r2scan_ev": {"mean": 2.37, "standard_deviation": 0.18, "sites": 6}}, {"charges": "+1/0", "above_valence_edge_in_hse06_ev": {"mean": 2.02, "standard_deviation": 0.5, "sites": 6}, "below_conduction_edge_in_hse06_ev": {"mean": 2.36, "standard_deviation": 0.62, "sites": 6}, "above_valence_edge_by_site_in_hse06_ev": [1.68, 1.97, 1.63, 2.21, 1.71, 2.94], "above_valence_edge_in_r2scan_ev": {"mean": 1.43, "standard_deviation": 0.5, "sites": 6}}, {"charges": "0/−1", "above_valence_edge_in_hse06_ev": {"mean": 3.8, "standard_deviation": 0.41, "sites": 6}, "below_conduction_edge_in_hse06_ev": {"mean": 0.58, "standard_deviation": 0.31, "sites": 6}, "above_valence_edge_by_site_in_hse06_ev": [3.79, 3.47, 3.39, 3.98, 4.5, 3.67], "above_valence_edge_where_all_carriers_are_on_or_beside_the_defect_in_hse06_ev": {"mean": 3.87, "standard_deviation": 0.41, "sites": 5}, "above_valence_edge_in_r2scan_ev": {"mean": 3.1, "standard_deviation": 0.39, "sites": 6}, "notes_on_hse06": ["At 1 of the 6 sites a carrier lies mainly on the film's atoms beyond the defect's first neighbours at charge −1, in a trap that the film has anyway or that the defect made, or the defect has moved."]}, {"charges": "−1/−2", "above_valence_edge_in_hse06_ev": {"mean": 3.86, "standard_deviation": 0.42, "sites": 6}, "below_conduction_edge_in_hse06_ev": {"mean": 0.53, "standard_deviation": 0.46, "sites": 6}, "above_valence_edge_by_site_in_hse06_ev": [4.4, 3.65, 4.13, 3.74, 3.21, 4.01], "above_valence_edge_where_all_carriers_are_on_or_beside_the_defect_in_hse06_ev": {"mean": 3.9, "standard_deviation": 0.45, "sites": 5}, "above_valence_edge_in_r2scan_ev": {"mean": 3.23, "standard_deviation": 0.39, "sites": 6}, "notes_on_hse06": ["At 1 of the 6 sites a carrier lies mainly on the film's atoms beyond the defect's first neighbours at charge −1 and −2, in a trap that the film has anyway or that the defect made, or the defect has moved."]}, {"charges": "+2/0", "above_valence_edge_in_hse06_ev": {"mean": 2.56, "standard_deviation": 0.24, "sites": 6}, "below_conduction_edge_in_hse06_ev": {"mean": 1.83, "standard_deviation": 0.41, "sites": 6}, "above_valence_edge_by_site_in_hse06_ev": [2.29, 2.67, 2.42, 2.73, 2.35, 2.9], "above_valence_edge_in_r2scan_ev": {"mean": 1.9, "standard_deviation": 0.24, "sites": 6}}, {"charges": "0/−2", "above_valence_edge_in_hse06_ev": {"mean": 3.83, "standard_deviation": 0.17, "sites": 6}, "below_conduction_edge_in_hse06_ev": {"mean": 0.56, "standard_deviation": 0.12, "sites": 6}, "above_valence_edge_by_site_in_hse06_ev": [4.1, 3.56, 3.76, 3.86, 3.86, 3.84], "above_valence_edge_where_all_carriers_are_on_or_beside_the_defect_in_hse06_ev": {"mean": 3.88, "standard_deviation": 0.13, "sites": 5}, "above_valence_edge_in_r2scan_ev": {"mean": 3.17, "standard_deviation": 0.17, "sites": 6}, "notes_on_hse06": ["At 1 of the 6 sites a carrier lies mainly on the film's atoms beyond the defect's first neighbours at charge −2, in a trap that the film has anyway or that the defect made, or the defect has moved."]}], "vertical_levels": [{"from_charge": "+2", "to_charge": "+1", "above_valence_edge_in_hse06_ev": {"mean": 4.18, "sites": 1}, "below_conduction_edge_in_hse06_ev": {"mean": 0.44, "sites": 1}, "above_valence_edge_by_site_in_hse06_ev": [null, null, null, null, 4.18, null], "notes_on_hse06": ["At 5 of the 6 sites there is no value, as a carrier lay away from the defect, the orbital nearest the gap wasn't the defect's, the changed state wasn't found on it, or a calculation failed. The mean leaves such sites out."]}, {"from_charge": "+1", "to_charge": "+2", "above_valence_edge_in_hse06_ev": {"mean": 0.93, "standard_deviation": 0.76, "sites": 6}, "below_conduction_edge_in_hse06_ev": {"mean": 3.46, "standard_deviation": 0.83, "sites": 6}, "above_valence_edge_by_site_in_hse06_ev": [0.09, 1.07, -0.12, 1.74, 1.35, 1.43], "notes_on_hse06": ["At 1 of the 6 sites it lies within the valence band."]}, {"from_charge": "+1", "to_charge": "0", "above_valence_edge_in_hse06_ev": {"mean": 3.75, "standard_deviation": 0.55, "sites": 5}, "below_conduction_edge_in_hse06_ev": {"mean": 0.68, "standard_deviation": 0.62, "sites": 5}, "above_valence_edge_by_site_in_hse06_ev": [2.95, null, 3.46, 4.21, 4.27, 3.86], "notes_on_hse06": ["At 1 of the 6 sites there is no value, as a carrier lay away from the defect, the orbital nearest the gap wasn't the defect's, the changed state wasn't found on it, or a calculation failed. The mean leaves such sites out."]}, {"from_charge": "0", "to_charge": "+1", "above_valence_edge_in_hse06_ev": {"mean": 0.51, "standard_deviation": 1.01, "sites": 4}, "below_conduction_edge_in_hse06_ev": {"mean": 3.84, "standard_deviation": 1.02, "sites": 4}, "above_valence_edge_by_site_in_hse06_ev": [0.47, -0.27, null, -0.11, null, 1.95], "notes_on_hse06": ["At 2 of the 6 sites it lies within the valence band.", "At 2 of the 6 sites there is no value, as a carrier lay away from the defect, the orbital nearest the gap wasn't the defect's, the changed state wasn't found on it, or a calculation failed. The mean leaves such sites out."]}, {"from_charge": "0", "to_charge": "−1", "above_valence_edge_in_hse06_ev": {"mean": 4.58, "sites": 1}, "below_conduction_edge_in_hse06_ev": {"mean": 0.06, "sites": 1}, "above_valence_edge_by_site_in_hse06_ev": [4.58, null, null, null, null, null], "notes_on_hse06": ["At 5 of the 6 sites there is no value, as a carrier lay away from the defect, the orbital nearest the gap wasn't the defect's, the changed state wasn't found on it, or a calculation failed. The mean leaves such sites out."]}, {"from_charge": "−1", "to_charge": "0", "above_valence_edge_in_hse06_ev": {"mean": 2.79, "standard_deviation": 0.32, "sites": 5}, "below_conduction_edge_in_hse06_ev": {"mean": 1.64, "standard_deviation": 0.24, "sites": 5}, "above_valence_edge_by_site_in_hse06_ev": [2.91, null, 2.3, 2.91, 3.13, 2.68], "notes_on_hse06": ["At 1 of the 6 sites there is no value, as a carrier lay away from the defect, the orbital nearest the gap wasn't the defect's, the changed state wasn't found on it, or a calculation failed. The mean leaves such sites out."]}, {"from_charge": "−1", "to_charge": "−2", "above_valence_edge_in_hse06_ev": {"mean": 4.91, "standard_deviation": 0.28, "sites": 2}, "below_conduction_edge_in_hse06_ev": {"mean": -0.45, "standard_deviation": 0.03, "sites": 2}, "above_valence_edge_by_site_in_hse06_ev": [5.11, null, null, null, null, 4.7], "notes_on_hse06": ["At 2 of the 6 sites it lies within the conduction band.", "At 4 of the 6 sites there is no value, as a carrier lay away from the defect, the orbital nearest the gap wasn't the defect's, the changed state wasn't found on it, or a calculation failed. The mean leaves such sites out."]}, {"from_charge": "−2", "to_charge": "−1", "above_valence_edge_in_hse06_ev": {"mean": 2.86, "standard_deviation": 0.79, "sites": 5}, "below_conduction_edge_in_hse06_ev": {"mean": 1.56, "standard_deviation": 0.87, "sites": 5}, "above_valence_edge_by_site_in_hse06_ev": [3.57, null, 3.29, 2.62, 1.59, 3.25], "notes_on_hse06": ["At 1 of the 6 sites there is no value, as a carrier lay away from the defect, the orbital nearest the gap wasn't the defect's, the changed state wasn't found on it, or a calculation failed. The mean leaves such sites out."]}], "u_by_charge_in_hse06_ev": {"+1": {"mean": -1.07, "standard_deviation": 0.6, "sites": 6}, "0": {"mean": 1.83, "standard_deviation": 0.75, "sites": 5}, "−1": {"mean": 0.03, "standard_deviation": 0.83, "sites": 5}}, "neutral_formation_energy_as_first_relaxed_in_hse06_ev": {"mean": 5.7, "standard_deviation": 0.46, "sites": 6}, "neutral_formation_energy_as_first_relaxed_in_r2scan_ev": {"mean": 5.9, "standard_deviation": 0.49, "sites": 6}, "states_in_hse06": [{"charge": "+2", "sites_where_it_is_the_lowest_of_the_charges_tried_somewhere_in_the_gap": 6, "sites_by_unpaired_electrons": {"0": 6}, "formation_energy_in_hse06_ev": {"mean": 0.25, "standard_deviation": 0.45, "sites": 6}, "formation_energy_in_r2scan_ev": {"mean": 1.77, "standard_deviation": 0.39, "sites": 6}}, {"charge": "+1", "sites_by_where_its_carriers_lie": {"on or beside the defect": 6}, "sites_where_it_is_the_lowest_of_the_charges_tried_somewhere_in_the_gap": 1, "sites_by_unpaired_electrons": {"1": 6}, "sites_by_element_with_most_spin": {"Hf": 4, "Si": 2}, "formation_energy_in_hse06_ev": {"mean": 3.35, "standard_deviation": 0.38, "sites": 6}, "formation_energy_in_r2scan_ev": {"mean": 4.14, "standard_deviation": 0.3, "sites": 6}}, {"charge": "0", "sites_by_where_its_carriers_lie": {"on or beside the defect": 6}, "sites_where_it_is_the_lowest_of_the_charges_tried_somewhere_in_the_gap": 6, "sites_by_unpaired_electrons": {"0": 6}, "formation_energy_in_hse06_ev": {"mean": 5.37, "standard_deviation": 0.37, "sites": 6}, "formation_energy_in_r2scan_ev": {"mean": 5.57, "standard_deviation": 0.39, "sites": 6}}, {"charge": "−1", "sites_by_where_its_carriers_lie": {"on or beside the defect": 5, "some trapped elsewhere in the film": 1}, "sites_where_it_is_the_lowest_of_the_charges_tried_somewhere_in_the_gap": 4, "sites_by_unpaired_electrons": {"1": 6}, "sites_by_element_with_most_spin": {"Hf": 5, "Si": 1}, "formation_energy_in_hse06_ev": {"mean": 9.17, "standard_deviation": 0.38, "sites": 6}, "formation_energy_in_r2scan_ev": {"mean": 8.67, "standard_deviation": 0.39, "sites": 6}}, {"charge": "−2", "sites_by_where_its_carriers_lie": {"on or beside the defect": 5, "some trapped elsewhere in the film": 1}, "sites_where_it_is_the_lowest_of_the_charges_tried_somewhere_in_the_gap": 6, "sites_by_unpaired_electrons": {"0": 6}, "formation_energy_in_hse06_ev": {"mean": 13.03, "standard_deviation": 0.57, "sites": 6}, "formation_energy_in_r2scan_ev": {"mean": 11.9, "standard_deviation": 0.54, "sites": 6}}], "film": {"cells": 6, "atoms_in_a_cell": {"Hf": 20, "N": 20, "O": 50, "Si": 20}, "atoms_of_all_its_cells_by_number_of_bonds_in_r2scan": {"Hf": {"4": 2, "5": 24, "6": 61, "7": 29, "8": 3, "9": 1}, "N": {"3": 69, "4": 50, "5": 1}, "O": {"2": 114, "3": 172, "4": 14}, "Si": {"4": 116, "5": 4}}, "density_in_r2scan_rvv10_g_per_cm3": 6.23, "static_dielectric_constant_in_r2scan": 11.96, "electronic_dielectric_constant_in_r2scan": 3.82, "gap_in_hse06_ev": 4.39, "gap_in_r2scan_ev": 3.43, "cells_found_to_trap_one_hole_stably_with_nothing_added_in_hse06": "6 of 6", "level_of_that_hole_above_valence_edge_in_hse06_ev": {"mean": 0.72, "standard_deviation": 0.17, "sites": 6}, "cells_found_to_trap_one_electron_stably_with_nothing_added_in_hse06": "6 of 6", "level_of_that_electron_above_valence_edge_in_hse06_ev": {"mean": 3.81, "standard_deviation": 0.25, "sites": 6}}, "run_times": ["a batch of r²SCAN relaxations in our DFT code, 174 runs (109 to 110 atoms): 11 to 1,808 s each on 16 vCPUs (AMD EPYC).", "a batch of HSE06 relaxations in our DFT code, 44 runs (2 to 110 atoms): 22 to 713 s each on 16 vCPUs (AMD EPYC).", "a batch of HSE06 single points in our DFT code, 6 runs (109 atoms): 129 to 469 s each on 16 vCPUs (AMD EPYC)."]}